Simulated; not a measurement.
{"material": "amorphous SiO₂/largely crystalline HfO₂ with an oxide layer of 75% P and 25% Nb", "family": "dipole layers between amorphous silica and largely crystalline hafnia", "design": {"dopant": "Nb", "codopant": "P", "share": 75}, "added_cations_1e14_per_cm2": {"Nb": 1.81, "P": 5.44}, "method": "Learned potentials made this structure. NEP89 quenched the two films, and PET-MAD relaxed them, and then, with every mass set to 25 u, melted the middle of the stack at 5000 K, held it at 3200 K for 4.5 ps, cooled it to 1400 K in 9 ps and then to 100 K, and relaxed it. r²SCAN at 500 eV (PAW, Γ point, dipole correction) then relaxed it for up to 12 steps, towards 0.12 eV/Å. Atoms tagged 0 stayed where the potentials put them, and those tagged 2 moved as one body. The undoped stacks' and crystalline oxides' values were calculated beforehand in the DFT code, with the same PAW files. A threshold shift is the vacuum step of a blank, which is the same stack with a layer of HfO₂, less this stack's. Each film's order is measured by the strongest Bragg peak of its outermost 12 cations, which is 1 in a perfect crystal. With only that many atoms, even a glass has a sizeable peak by chance. They are mostly atoms that are held during the melt, so either film can be less ordered nearer the layer. A cell counts only if a chain of bonds to oxygen joins the silica to the hafnia. By our own rule, a bond is within 1.25 times the sum of two covalent radii, or 3.1 Å for Ag, Cd, Hg, Tl, Pb, Bi and Po. This test wasn't applied to the blank's cells, or to those of the check against measurements. In trials with P alone, no chain of bonds joined the silica to the hafnia in 3 of 16 cells. The shift of such a cell is that of two separate faces with the oxide between them, and not of a bonded gate stack.", "check_against_measurements": "This method missed its check: for six elements, differences between mean shifts were 0.32 V off, where 0.25 was allowed and predicting no change gives 0.44. That supports a large change's direction, and not its size. The other quantities are unchecked. No measured shift was compared for Nb. No measured shift was compared for P.", "limits": "There is no silicon channel, gate metal or fixed charge, and the layer was put at the interface by hand. The potentials have no explicit long-range electrostatics. PET-MAD's energies favour large dipoles more than r²SCAN's do, so it probably exaggerates differences between layers. The slab's free faces can set its gap. The melt's height is fixed by an assumed volume for each oxide, which the added thickness mostly repeats.", "zero_of_the_shifts": "The blank only adds HfO₂ to HfO₂, which should shift nothing, yet its vacuum step lies 0.26 ± 0.05 V from that of the stack with no layer, for an unknown cause. So the zero of these shifts is unsure by about that much, and those from the blank were mostly more negative than the measured ones.", "threshold_shift_of_all_cells_V": {"mean": -0.595, "standard_error": 0.086, "cells": 114, "mean_from_the_stack_with_no_layer": -0.318}, "r2SCAN": {"vacuum_step_hafnia_less_silica_eV": -2.24, "slab_gap_eV": 3.39, "highest_filled_state_shares": {"O": 0.96, "Si": 0.0, "Hf": 0.03, "P": 0.0, "Nb": 0.0}, "lowest_empty_state_shares": {"O": 0.32, "Si": 0.0, "Hf": 0.04, "P": 0.01, "Nb": 0.63}, "threshold_shift_V": 0.72, "largest_force_left_eV_per_angstrom": 0.086, "dopants": {"Nb": {"effective_coordination_number": 4.74, "oxygen_bond_angstrom": 1.922, "share_of_its_oxygens_on_Si": 0.0, "share_of_its_oxygens_on_Hf": 0.56}, "P": {"effective_coordination_number": 3.82, "oxygen_bond_angstrom": 1.531, "share_of_its_oxygens_on_Si": 0.1, "share_of_its_oxygens_on_Hf": 0.57}}, "strongest_Bragg_peak_of_the_outermost": {"Hf": 1.0, "Si": 0.48}, "fewest_bonds_to_cut_to_part_the_films": 2, "Si_O_Si_bridges": 47, "oxygens_on_one_Si": 2, "O_O_bonds": 0}, "structure_from_the_learned_potentials": {"cell_angstrom": [10.5, 10.5, 30.0], "elements": "O Si O Si O O O Si O O Si Si O O Si Si O Si O Si O O O O O O Si O O Si Si O Si O O O O O O O O O Si O Si Si Si Si O O O O O O O O Si Si O O O O Si Si O O Si O O O O Si O O Hf O Hf O O O O O O O Hf Hf O Hf O O O O O O O O O O O Hf O Hf O O O Hf Hf O Hf O Hf O O O O Hf O O O O O Hf Hf Hf O Hf O Hf O O O O O Hf Hf O Hf Hf Hf O Hf O Hf O O O P O Nb O O P O O O O Nb O O P P O O P O P O O O O O O", "tags": "1001101011100111000101100011100111001000000110010111100010001011001111101211211111111112221221112222222121112221222121212221111122212112222111221111111111111111111111111111", "positions_angstrom": [[6.072, 1.091, 12.126], [8.084, 5.656, 6.484], [2.458, 1.23, 7.68], [0.78, 1.67, 11.741], [4.058, 6.094, 9.797], [4.621, 7.228, 5.389], [2.555, 3.149, 9.702], [8.967, 0.831, 7.068], [3.988, 7.313, 12.086], [5.753, 8.052, 10.227], [3.037, 3.421, 11.234], [7.81, 8.662, 6.685], [7.625, 8.585, 8.318], [8.501, 6.74, 10.651], [3.115, 6.369, 11.098], [6.574, 9.16, 9.405], [8.011, 5.58, 8.112], [2.859, 3.557, 5.651], [8.404, 7.239, 6.157], [8.036, 6.314, 12.178], [5.014, 1.647, 7.127], [8.344, 7.324, 13.445], [9.953, 2.593, 11.71], [6.356, 9.006, 6.053], [0.539, 3.223, 7.848], [4.599, 8.04, 7.852], [5.982, 2.41, 11.177], [9.292, 4.368, 9.989], [6.428, 6.387, 12.15], [5.016, 5.669, 5.803], [3.93, 6.607, 8.278], [7.366, 10.015, 10.529], [1.234, 7.389, 9.102], [2.713, 4.939, 11.698], [9.648, 1.973, 6.12], [4.716, 5.544, 7.381], [0.995, 0.948, 10.272], [10.43, 6.488, 8.836], [6.643, 5.344, 5.719], [5.637, 10.237, 8.642], [2.336, 6.854, 8.036], [2.965, 3.714, 7.262], [6.07, 1.26, 8.274], [7.357, 3.198, 11.394], [5.534, 7.69, 11.8], [10.417, 3.417, 6.33], [4.815, 8.59, 6.323], [9.881, 9.862, 12.504], [9.85, 0.458, 8.363], [9.946, 9.538, 10.903], [8.359, 10.288, 12.891], [2.131, 2.433, 12.135], [1.786, 7.155, 10.617], [3.967, 4.629, 5.056], [7.546, 1.38, 7.626], [0.984, 8.976, 8.928], [6.95, 10.24, 12.084], [3.644, 0.997, 6.538], [3.87, 9.921, 6.108], [9.304, 4.615, 6.099], [4.605, 3.174, 11.494], [1.226, 3.705, 5.347], [9.037, 5.838, 9.369], [8.872, 3.726, 11.415], [8.76, 9.914, 6.28], [3.258, 1.998, 5.291], [0.164, 10.226, 9.577], [6.032, 9.005, 12.617], [5.922, 2.148, 9.582], [8.792, 4.934, 12.51], [0.461, 0.508, 12.82], [2.073, 2.758, 8.215], [8.746, 4.159, 15.837], [3.25, 9.157, 23.122], [6.866, 3.764, 20.277], [10.341, 7.108, 19.326], [1.498, 8.043, 23.408], [1.286, 7.91, 21.316], [1.018, 0.015, 20.777], [5.058, 3.522, 21.256], [9.995, 1.383, 18.718], [8.217, 5.303, 20.89], [3.655, 5.52, 19.565], [9.707, 9.197, 18.188], [3.116, 0.166, 21.041], [3.074, 6.948, 20.844], [4.994, 10.379, 21.543], [10.249, 0.13, 24.51], [8.497, 4.228, 24.937], [4.996, 4.227, 24.944], [3.411, 8.855, 19.967], [8.5, 1.422, 24.886], [1.5, 9.482, 24.934], [5.001, 7.368, 21.384], [6.328, 5.674, 19.35], [1.717, 5.309, 21.056], [10.248, 9.157, 23.121], [8.497, 9.479, 24.936], [4.998, 6.67, 24.887], [3.25, 5.377, 24.513], [10.245, 1.38, 22.926], [3.25, 0.126, 24.513], [1.495, 6.671, 24.879], [8.522, 2.742, 21.269], [1.494, 1.423, 24.883], [10.2, 1.683, 20.763], [10.231, 5.852, 20.863], [8.931, 10.495, 20.868], [6.748, 0.128, 24.513], [3.251, 3.908, 23.122], [8.496, 2.792, 23.411], [8.78, 7.831, 21.305], [6.744, 3.908, 23.123], [3.25, 1.38, 22.931], [4.999, 9.478, 24.94], [3.078, 3.594, 20.408], [6.743, 6.631, 22.931], [3.41, 1.669, 19.938], [6.746, 9.159, 23.121], [1.416, 2.691, 21.318], [10.248, 6.63, 22.926], [8.497, 8.043, 23.41], [6.747, 5.376, 24.515], [10.228, 8.998, 20.293], [7.842, 3.594, 18.159], [10.134, 7.288, 17.192], [6.758, 8.884, 19.908], [3.965, 9.185, 18.05], [1.501, 4.229, 24.936], [3.249, 6.631, 22.929], [5.002, 1.421, 24.889], [0.285, 3.466, 14.466], [8.5, 6.668, 24.88], [4.827, 5.485, 17.978], [6.888, 7.05, 20.718], [10.249, 3.906, 23.121], [4.998, 8.04, 23.412], [1.5, 2.792, 23.409], [10.249, 5.377, 24.51], [0.947, 5.657, 17.477], [6.832, 0.051, 20.956], [6.723, 1.66, 19.745], [4.997, 2.79, 23.413], [6.747, 1.382, 22.929], [10.374, 4.284, 19.347], [10.352, 8.628, 13.506], [0.838, 4.299, 18.143], [4.968, 0.394, 17.939], [6.091, 1.8, 17.876], [1.943, 9.651, 18.178], [1.21, 8.192, 16.328], [9.453, 7.756, 14.463], [8.546, 5.982, 17.542], [5.302, 3.429, 18.594], [5.789, 4.219, 14.103], [4.255, 4.549, 16.197], [9.455, 0.428, 17.297], [0.699, 0.142, 16.219], [2.161, 3.674, 18.54], [1.728, 9.598, 16.634], [10.016, 3.15, 15.646], [6.55, 5.013, 16.501], [0.277, 3.313, 17.042], [5.509, 4.004, 15.507], [4.617, 7.406, 17.624], [7.978, 4.669, 17.091], [3.169, 9.722, 16.142], [8.963, 8.571, 15.672], [10.114, 6.561, 15.105], [9.347, 1.788, 15.807], [7.606, 0.665, 17.376], [5.876, 2.602, 16.078]]}, "structure_after_r2SCAN": {"cell_angstrom": [10.5, 10.5, 30.0], "elements": "O Si O Si O O O Si O O Si Si O O Si Si O Si O Si O O O O O O Si O O Si Si O Si O O O O O O O O O Si O Si Si Si Si O O O O O O O O Si Si O O O O Si Si O O Si O O O O Si O O Hf O Hf O O O O O O O Hf Hf O Hf O O O O O O O O O O O Hf O Hf O O O Hf Hf O Hf O Hf O O O O Hf O O O O O Hf Hf Hf O Hf O Hf O O O O O Hf Hf O Hf Hf Hf O Hf O Hf O O O P O Nb O O P O O O O Nb O O P P O O P O P O O O O O O", "tags": "1001101011100111000101100011100111001000000110010111100010001011001111101211211111111112221221112222222121112221222121212221111122212112222111221111111111111111111111111111", "positions_angstrom": [[6.096, 1.083, 12.146], [8.084, 5.656, 6.484], [2.458, 1.23, 7.68], [0.848, 1.645, 11.724], [4.055, 6.082, 9.794], [4.621, 7.228, 5.389], [2.573, 3.157, 9.692], [8.967, 0.831, 7.068], [3.983, 7.291, 12.083], [5.751, 8.044, 10.224], [3.089, 3.399, 11.217], [7.81, 8.662, 6.685], [7.625, 8.585, 8.318], [8.479, 6.715, 10.628], [3.108, 6.343, 11.094], [6.569, 9.157, 9.4], [8.011, 5.58, 8.112], [2.859, 3.557, 5.651], [8.404, 7.239, 6.157], [8.017, 6.267, 12.137], [5.014, 1.647, 7.127], [8.354, 7.296, 13.396], [10.05, 2.607, 11.694], [6.356, 9.006, 6.053], [0.539, 3.223, 7.848], [4.599, 8.04, 7.852], [6.021, 2.395, 11.177], [9.343, 4.362, 9.96], [6.411, 6.365, 12.149], [5.016, 5.669, 5.803], [3.93, 6.607, 8.278], [7.358, 10.002, 10.535], [1.234, 7.388, 9.1], [2.718, 4.905, 11.697], [9.648, 1.973, 6.12], [4.716, 5.544, 7.381], [1.024, 0.931, 10.247], [10.43, 6.488, 8.836], [6.643, 5.344, 5.719], [5.637, 10.237, 8.642], [2.336, 6.854, 8.036], [2.965, 3.714, 7.262], [6.07, 1.26, 8.274], [7.455, 3.091, 11.302], [5.525, 7.678, 11.792], [10.417, 3.417, 6.33], [4.815, 8.59, 6.323], [9.895, 9.834, 12.425], [9.85, 0.458, 8.363], [9.911, 9.544, 10.835], [8.383, 10.232, 12.888], [2.251, 2.326, 12.081], [1.781, 7.135, 10.615], [3.967, 4.629, 5.056], [7.546, 1.38, 7.626], [0.984, 8.976, 8.928], [6.957, 10.22, 12.09], [3.644, 0.997, 6.538], [3.87, 9.921, 6.108], [9.304, 4.615, 6.099], [4.664, 3.204, 11.483], [1.226, 3.705, 5.347], [9.046, 5.827, 9.353], [8.93, 3.693, 11.37], [8.76, 9.914, 6.28], [3.258, 1.998, 5.291], [0.174, 10.232, 9.549], [6.033, 8.986, 12.62], [5.895, 2.124, 9.59], [8.787, 4.896, 12.469], [0.486, 0.459, 12.769], [2.073, 2.758, 8.215], [9.263, 3.786, 15.54], [3.805, 8.825, 22.729], [7.407, 3.4, 19.898], [10.908, 6.71, 18.982], [2.052, 7.711, 23.014], [1.862, 7.591, 20.936], [1.57, -0.318, 20.356], [5.6, 3.152, 20.883], [10.408, 0.92, 18.316], [8.751, 4.938, 20.512], [4.206, 5.171, 19.212], [10.186, 8.79, 17.904], [3.68, -0.187, 20.658], [3.63, 6.621, 20.45], [5.553, 10.033, 21.19], [10.803, -0.202, 24.117], [9.052, 3.895, 24.543], [5.551, 3.895, 24.551], [3.979, 8.53, 19.561], [9.054, 1.089, 24.492], [2.055, 9.149, 24.541], [5.554, 7.032, 20.988], [6.842, 5.303, 18.987], [2.264, 4.972, 20.684], [10.802, 8.825, 22.728], [9.052, 9.147, 24.543], [5.552, 6.338, 24.494], [3.804, 5.045, 24.119], [10.8, 1.048, 22.533], [3.805, -0.206, 24.12], [2.05, 6.339, 24.486], [9.065, 2.381, 20.877], [2.049, 1.091, 24.49], [10.74, 1.323, 20.344], [10.769, 5.463, 20.51], [9.485, 10.13, 20.552], [7.303, -0.204, 24.12], [3.805, 3.575, 22.728], [9.051, 2.46, 23.017], [9.335, 7.459, 20.923], [7.299, 3.576, 22.73], [3.804, 1.048, 22.537], [5.553, 9.146, 24.547], [3.623, 3.244, 20.019], [7.297, 6.299, 22.538], [3.933, 1.318, 19.559], [7.3, 8.827, 22.727], [1.949, 2.353, 20.924], [10.802, 6.297, 22.533], [9.051, 7.71, 23.017], [7.301, 5.044, 24.121], [10.784, 8.641, 19.935], [8.311, 3.221, 17.813], [10.584, 6.931, 16.89], [7.334, 8.534, 19.539], [4.443, 8.784, 17.612], [2.056, 3.897, 24.543], [3.804, 6.298, 22.536], [5.556, 1.089, 24.496], [0.784, 3.143, 14.183], [9.054, 6.336, 24.487], [5.339, 5.112, 17.607], [7.435, 6.692, 20.326], [10.804, 3.573, 22.728], [5.553, 7.708, 23.018], [2.054, 2.459, 23.016], [10.804, 5.045, 24.116], [1.368, 5.256, 17.065], [7.388, -0.294, 20.578], [7.232, 1.294, 19.358], [5.552, 2.458, 23.02], [7.301, 1.05, 22.536], [10.9, 3.878, 18.997], [10.417, 8.528, 13.308], [1.341, 3.916, 17.773], [5.377, 0.044, 17.577], [6.534, 1.422, 17.514], [2.384, 9.014, 17.774], [1.595, 7.755, 15.818], [9.583, 7.641, 14.287], [9.007, 5.617, 17.239], [5.759, 3.06, 18.244], [6.277, 3.854, 13.751], [4.739, 4.187, 15.834], [9.866, -0.04, 16.882], [1.169, -0.285, 15.902], [2.702, 3.364, 18.148], [2.163, 9.11, 16.227], [10.513, 2.756, 15.341], [7.048, 4.639, 16.137], [0.781, 2.871, 16.734], [5.984, 3.633, 15.149], [5.148, 7.024, 17.239], [8.462, 4.304, 16.756], [3.6, 9.278, 15.741], [9.271, 8.45, 15.563], [10.219, 6.377, 14.802], [9.836, 1.401, 15.46], [8.027, 0.291, 16.985], [6.342, 2.232, 15.715]]}, "notes_on_the_results": {"note": "This is one small cell. Its step scatters from cell to cell by 0.6 to 1.2 V, depending on the layer, so only the mean of many is a prediction. A state's shares are as the DFT code divides it among the atoms, and another division would give other shares. In 30 of the 114 cells in the mean, cutting 3 bonds or fewer would part the two films. The other 84 have a mean shift of −0.62 ± 0.10 V."}, "run_times": ["melt and quench of 2 cells with the learned potential PET-MAD, 64 runs (172 atoms): 2,128 to 6,033 s each on 4 vCPUs (AMD EPYC, Intel Xeon).", "r²SCAN relaxation, 127 runs (172 atoms): 105 to 955 s each on 16 vCPUs (AMD EPYC, Intel Xeon).", "HSE06 single point, 3 runs (172 atoms): 422 to 523 s each on 16 vCPUs (AMD EPYC, Intel Xeon)."]}